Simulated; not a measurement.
{"formula": "Ta3Nb2W4", "space_group": "C2/m", "property": "orbital make-up of the electronic states", "method": {"name": "r²SCAN, with Löwdin's projections of the states", "program": "our DFT code", "known_error": "In our tests on 61 crystals, our DFT code and VASP agreed within 0.05 eV on a centre and 1 point on a share nine times in ten, but another choice of orbitals often changes a share by 10 to 60% of itself, and typically moves a centre by 0.1 eV, or by 0.3 for an early metal's d and 0.7 for a metal's p."}, "notes": ["Our DFT code projects the states on free atoms' orbitals, made orthogonal by Löwdin's method, and our own script averages over energy, so counts and shares are approximate.", "A shell's centre is the mean energy of the middle 80% of its filled states, over all its element's atoms, and its marks are the means around their 10% and 90% points. Its count includes its share of the bonds, so a formally empty shell has one too.", "Energies are from the Fermi level, and states are counted down to −17 eV. A shell may have gaps between its marks, so its centre is a mean and needn't be a level. Weight in a distant band can pull a mark far out, and the centre too.", "Densities of states are of both spins, and are converged to about 5%, except beside narrow peaks and in dips. Those at the Fermi level are averaged over about 0.1 eV, so beside a steep edge they take in its tail.", "The rest of the states lies in shells that aren't named, such as most elements' outer s, or in no orbital, as between the atoms. Most metals' empty p shells aren't projected on, so their neighbours' counts and shares take in part of that weight.", "These states are calculated without spin–orbit coupling, which would split Ta 5d and W 5d."], "values": {"filled_shells": {"Ta 5d": {"electrons_per_atom": 4.0, "centre_eV": -2.03, "lower_mark_eV": -4.2, "upper_mark_eV": -0.5}, "Nb 4d": {"electrons_per_atom": 4.3, "centre_eV": -1.81, "lower_mark_eV": -3.9, "upper_mark_eV": -0.4}, "W 5d": {"electrons_per_atom": 5.0, "centre_eV": -2.23, "lower_mark_eV": -4.3, "upper_mark_eV": -0.6}}, "states_at_the_fermi_level_per_eV_per_atom": 0.75, "mean_states_per_eV_per_atom_in_ranges_from_the_fermi_level": {"−1.5 to 0 eV": 1.25, "−0.3 to 0 eV": 0.96, "0 to 0.3 eV": 0.58, "0 to 1.5 eV": 0.42}, "shares_at_the_fermi_level_percent": {"W 5d": 32, "Ta 5d": 27, "Nb 4d": 25, "the rest": 16}, "states_at_the_fermi_level_per_eV_per_atom_of_its_element": {"Ta 5d": 0.61, "Nb 4d": 0.83, "W 5d": 0.55}}, "structure": {"cell": {"a": 13.709, "b": 3.218, "c": 7.278, "beta": 108.41}, "sites": [["Ta", "2a", 0, 0, 0], ["Ta", "4i", 0.109, 0, 0.662], ["Nb", "4i", 0.3307, 0, 0.9947], ["W", "4i", 0.2203, 0, 0.3399], ["W", "4i", 0.4416, 0, 0.665]], "relaxed_in": "r²SCAN", "starting_structure": "a calculated one from the Alexandria database"}, "ground_state": {"method": "r²SCAN", "program": "our DFT code", "energy_above_hull_meV_per_atom": 20, "magnetic_order": "none"}, "notes_on_the_results": {"notes": ["Within 1.5 eV of the Fermi level the density of states, per eV and atom and averaged over about 0.1 eV, is highest (1.53) at −0.75 eV. It stays above half of that from −2.48 to −0.03 eV, which reaches beyond those 1.5 eV. Within 1.5 eV of the Fermi level it is lowest (0.34) at +0.65 eV."]}, "run_times": {"this_property": ["Our DFT code, r²SCAN single point with density of states (9 atoms, 605 k-points, 4,410-point k-mesh for the density of states): 61 s on 16 vCPUs (AMD EPYC)."]}}